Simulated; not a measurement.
{"formula": "Nb4N5", "space_group": "I4/m", "property": "phonon spectrum", "method": {"name": "harmonic phonons by finite displacements in r²SCAN", "program": "The DFT code for the forces and phonopy 4.13 for the interpolation, with our own scripts for the force constants and sums", "known_error": "In our tests on crystals that r²SCAN makes metals without moments, the entropy at 298 K was typically 2% from the measured one and at worst 13% too low (13 crystals), the highest optical frequency at Γ, without any longitudinal shift, typically 4% and at worst 14% (14), and the zone's boundary wasn't tested."}, "notes": ["The force constants are from frozen waves at 8 distinct wavevectors, on a superlattice that is at least 13 Å across.", "The electrons are smeared by 0.15 eV, which weakens any anomaly that comes from the Fermi surface.", "The sums over the modes are given whether or not the crystal survives to each temperature, and leave out anharmonicity, thermal expansion and the electrons' part.", "The k-points can move a metal's low modes far: in our tests a denser mesh raised one by half in one metal, and made a large imaginary one real in another.", "An instability that the Fermi surface causes between the calculated wavevectors could be missed, as could a weak one to a uniform strain.", "The Debye temperature is that of a Debye spectrum with the same mean frequency, and can lie far from the usual one, which rests on the sound waves.", "The dispersion's lines are in the reciprocal axes of the conventional cell, and run from Γ up to the wave that doubles the primitive cell. A point with * is interpolated, which is least sure for the lowest branches, and can make a real mode imaginary.", "Wavevectors q are in the reciprocal axes of the conventional cell. After ≡ comes the shortest equivalent one."], "values": {"has_imaginary_modes": false, "highest_frequency_cm-1": 678, "optical_frequencies_at_gamma_cm-1": [126, 149, 149, 186, 186, 193, 229, 235, 289, 392, 423, 435, 435, 488, 529, 529, 543, 546, 547, 547, 564, 609, 650, 650], "frequencies_at_zone_boundary_cm-1": {"q = (1/2, 0, 1/2)": [95, 106, 116, 150, 176, 190, 193, 204, 229, 236, 250, 276, 344, 427, 430, 457, 472, 522, 534, 552, 580, 585, 611, 618, 619, 661, 678], "q = (1/2, 1/2, 0)": [119, 121, 137, 152, 154, 156, 189, 191, 204, 217, 230, 275, 376, 416, 429, 455, 468, 498, 508, 533, 555, 560, 562, 573, 625, 663, 673], "q = (0, 0, 1) ≡ (1, 0, 0)": [137, 137, 147, 154, 154, 171, 181, 191, 209, 209, 227, 255, 371, 427, 427, 438, 470, 472, 545, 545, 548, 548, 559, 571, 586, 650, 650]}, "dispersion_cm-1": {"(ζ, 0, 0)": {"ζ = 0": [0, 0, 0, 126, 149, 149, 186, 186, 193, 229, 235, 289, 392, 423, 435, 435, 488, 529, 529, 543, 546, 547, 547, 564, 609, 650, 650], "ζ = 1/2*": [89, 103, 131, 156, 162, 179, 188, 211, 220, 222, 226, 273, 380, 416, 433, 455, 467, 491, 542, 546, 553, 555, 571, 576, 607, 652, 666], "ζ = 1": [137, 137, 147, 154, 154, 171, 181, 191, 209, 209, 227, 255, 371, 427, 427, 438, 470, 472, 545, 545, 548, 548, 559, 571, 586, 650, 650]}, "(ζ, ζ, 0)": {"ζ = 0": [0, 0, 0, 126, 149, 149, 186, 186, 193, 229, 235, 289, 392, 423, 435, 435, 488, 529, 529, 543, 546, 547, 547, 564, 609, 650, 650], "ζ = 1/4*": [64, 87, 123, 133, 157, 175, 184, 193, 209, 224, 230, 280, 385, 414, 439, 449, 475, 509, 525, 541, 556, 558, 564, 569, 602, 656, 668], "ζ = 1/2": [119, 121, 137, 152, 154, 156, 189, 191, 204, 217, 230, 275, 376, 416, 429, 455, 468, 498, 508, 533, 555, 560, 562, 573, 625, 663, 673]}, "(0, 0, ζ)": {"ζ = 0": [0, 0, 0, 126, 149, 149, 186, 186, 193, 229, 235, 289, 392, 423, 435, 435, 488, 529, 529, 543, 546, 547, 547, 564, 609, 650, 650], "ζ = 1/2*": [115, 115, 115, 159, 159, 189, 194, 194, 196, 201, 243, 280, 355, 427, 427, 436, 485, 529, 529, 550, 570, 594, 594, 595, 621, 661, 661], "ζ = 1": [137, 137, 147, 154, 154, 171, 181, 191, 209, 209, 227, 255, 371, 427, 427, 438, 470, 472, 545, 545, 548, 548, 559, 571, 586, 650, 650]}}, "density_of_states": {"bin_width_cm-1": 40, "percent_of_modes": [0, 1, 8, 9, 12, 10, 4, 1, 2, 2, 7, 7, 3, 11, 10, 5, 7]}, "mean_frequency_cm-1": 374, "mean_frequency_by_element_cm-1": {"Nb": 193, "N": 518}, "debye_temperature_of_the_mean_frequency_K": 717, "widest_gap_cm-1": 54, "branch_groups": [{"branches": 12, "range_cm-1": [0, 289], "kinetic_energy_percent": {"Nb": 95}}, {"branches": 1, "range_cm-1": [343, 392], "kinetic_energy_percent": {"N": 95}}, {"branches": 3, "range_cm-1": [409, 457], "kinetic_energy_percent": {"N": 93}}, {"branches": 9, "range_cm-1": [465, 629], "kinetic_energy_percent": {"N": 96}}, {"branches": 2, "range_cm-1": [650, 678], "kinetic_energy_percent": {"N": 97}}], "zero_point_energy_meV_per_atom": 69.5, "vibrational_free_energy_meV_per_atom": {"50 K": 69, "100 K": 68, "200 K": 60, "298 K": 45, "600 K": -37, "1000 K": -201}, "vibrational_entropy_J_per_K_mol_atoms": {"50 K": 0.9, "100 K": 4.2, "200 K": 11.5, "298 K": 18.2, "600 K": 33.0, "1000 K": 45.1}, "isochoric_heat_capacity_J_per_K_mol_atoms": {"50 K": 2.5, "100 K": 7.3, "200 K": 14.4, "298 K": 18.6, "600 K": 23.0, "1000 K": 24.2}, "isochoric_specific_heat_at_298_K_J_per_g_K": 0.379, "mean_on_site_force_constant_N_per_m": {"Nb": 252, "N": 232}, "rms_displacement_along_one_axis_at_298_K_Å": {"Nb": 0.06, "N": 0.062}, "rms_displacement_along_one_axis_at_0_K_Å": {"Nb": 0.033, "N": 0.051}, "rms_displacement_by_axis_at_298_K_Å": {"Nb": {"c": 0.063, "perpendicular to c": 0.058}, "N": {"c": 0.062, "perpendicular to c": 0.062}}}, "structure": {"cell": {"a": 6.879, "c": 4.28}, "sites": [["Nb", "8h", 0.1051, 0.2837, 0], ["N", "2a", 0, 0, 0], ["N", "8h", 0.1921, 0.5927, 0]], "relaxed_in": "r²SCAN", "starting_structure": "a measured one from the Crystallography Open Database"}, "ground_state": {"method": "r²SCAN", "program": "dft", "energy_above_hull_meV_per_atom": 26, "magnetic_order": "none"}, "notes_on_the_results": {"notes": ["The zone's boundary is listed only where a wave doubles the cell. The softest mode there has 95% of its kinetic energy on Nb. Nb moves furthest."]}, "run_times": {"this_property": ["r²SCAN single point, 21 runs: from 19 s (9 atoms, 864 k-points) to 6.0 min (18 atoms, 432 k-points) on 4 vCPUs, summing to 40 min.", "r²SCAN single point, 10 runs: from 21 s (9 atoms, 864 k-points) to 61 s (18 atoms, 432 k-points) on 16 vCPUs, summing to 7.6 min.", "r²SCAN single point, 43 runs: from 32 s (18 atoms, 432 k-points) to 2.8 min (54 atoms, 144 k-points) on 16 vCPUs (AMD EPYC), summing to 70 min.", "phonopy, phonon spectrum and thermal properties from given force constants (9 atoms): 3 s on 4 vCPUs (AMD EPYC).", "phonopy, phonon density of states from given force constants (9 atoms): 2 s on 4 vCPUs (AMD EPYC).", "phonopy, phonon dispersion from given force constants (9 atoms): 2 s on 4 vCPUs (AMD EPYC).", "Together these used 23 vCPU-hours."]}}